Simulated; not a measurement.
{"formula": "Tl2Ag2NpSe4", "space_group": "C2/m", "property": "electric field gradients and quadrupole couplings", "method": {"name": "r²SCAN+rVV10", "program": "dft", "known_error": "In our tests on 74 crystals, none a known magnet or with a U, 83 quadrupole couplings lay typically 10% from the measured ones, but small ones can be far off, and in four salts with nearly degenerate d orbitals Fe's Mössbauer splittings were mostly 1.6 to 3 times too large."}, "notes": ["The gradients are for atoms at rest. Vzz is the tensor's principal value of largest size. A site's number counts its element's sites in the structure's order.", "Spin–orbit coupling is left out, which can move the gradients at and beside Tl and Np. In our tests it moved some heavy elements' by next to nothing, and Bi's in Bi₂Se₃ by over half.", "We haven't compared a gradient at Tl with measurement, so the known error doesn't cover it.", "The gradients are those of the magnetic state, whose order, uneven filling of the orbitals or slight distortion can give a site a gradient or an asymmetry that the structure's symmetry forbids. Where it makes a site's atoms differ, the largest is given.", "The remaining notes are on the crystal's structure and ground state.", "A partly filled 5f shell has several states in r²SCAN, and a calculation can end in one that is up to 0.1 eV per atom above the lowest, with another gap and another ranking of the magnetic orders.", "The ground state's moments on neptunium are the spins alone, without the orbital moments that spin–orbit coupling brings. The real moments on neptunium, and their order, may be quite different, or they may vanish.", "r²SCAN puts the filled 5f levels of neptunium too high and the empty ones too low, so the real gap may be much wider than r²SCAN's.", "With spin–orbit coupling a gap in r²SCAN+rVV10 is usually too narrow, so it needn't be nearer the real one than the gap without.", "r²SCAN+rVV10 can choose the wrong magnetic order, or give one to a crystal that really has none."], "caution": "The crystal's structure or ground state is in some doubt; see the notes after the results.", "values": {"sites": {"Tl": {"Vzz_1e21_V_per_m2": -3.95, "asymmetry": 0.11}, "Ag": {"Vzz_1e21_V_per_m2": 0.82, "asymmetry": 0.19, "Vzz_axis": "at 85° to its shortest bond (to Se)"}, "Np": {"Vzz_1e21_V_per_m2": null}, "Se1": {"Vzz_1e21_V_per_m2": 9.43, "asymmetry": 0.69}, "Se2": {"Vzz_1e21_V_per_m2": 9.5, "asymmetry": 0.27}}}, "structure": {"cell": {"a": 15.279, "b": 4.206, "c": 7.862, "beta": 111.26}, "sites": [["Tl", "4i", 0.1358, 0, 0.5747], ["Ag", "4i", 0.3177, 0, 0.0173], ["Np", "2a", 0, 0, 0], ["Se", "4i", 0.1964, 0, 0.2058], ["Se", "4i", 0.4925, 0, 0.2425]], "relaxed_in": "r²SCAN+rVV10", "starting_structure": "a calculated one from the Alexandria database"}, "ground_state": {"method": "r²SCAN+rVV10", "program": "dft", "energy_above_hull_meV_per_atom": 0, "magnetic_order": "antiferromagnetic"}, "notes_on_the_results": {"notes": ["In 10²¹ V/m², Vzz comes out as +13.2 (asymmetry 0.10) at Np. That isn't given as a value, since the f shell may be partly filled, and this calculation can't be relied on for which of its orbitals are filled.", "By Löwdin's projections, Ag's d orbitals hold 9.84 electrons, and dxy + dx²−y² − (dxz + dyz)/2 − dz² is −0.01, with z along the axis of Vzz. These counts move charge from anions to cations, so they compare only between sites with like neighbours, and to about 0.03 electron. A positive imbalance makes Vzz more positive, but uneven p orbitals, which aren't counted, often outweigh it.", "The remaining notes are on the crystal's structure and ground state.", "The ground state's band edges weren't searched for again with spin–orbit coupling, so its gap with that may be too wide."]}, "run_times": {"this_property": ["r²SCAN+rVV10 single point with electric field gradients (18 atoms, 100 k-points, spin-polarised): 5.6 min on 16 vCPUs (Intel Xeon).", "r²SCAN+rVV10 single point (18 atoms, 100 k-points, spin-polarised): 3.3 min on 16 vCPUs (AMD EPYC).", "Together these used 2.4 vCPU-hours."]}}